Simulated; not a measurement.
{"formula": "Li2NiO2", "space_group": "Immm", "property": "dielectric response", "method": {"name": "r²SCAN+U (U = 2.4 eV on Ni) perturbation theory, at 0 K", "program": "dft", "known_error": "In our tests against measurements, in r²SCAN without a U, electronic permittivities under 5, in transition metals' compounds, were typically 10% off (4 crystals), and static ones under 20 were 4% off (85, mostly measured at room temperature)."}, "notes": ["The indices and the reflectance, at normal incidence, hold well below the gap and above the vibrations, and the polarisability is by Clausius and Mossotti's relation. A single permittivity is a mean over directions, and the single index and the reflectance follow from the mean electronic permittivity. The principal indices are listed lowest first, and the birefringence is their spread.", "Tensors have x along a and y in the plane of a and b, and a Born tensor is that of the atom at its site's listed position, with a row for each direction of the field.", "The listed frequencies are harmonic, at Γ and transverse, with each degenerate set given once. Stability away from Γ wasn't calculated.", "The remaining notes are on the crystal's structure and ground state.", "A real form can lie above another if it is made at high pressure or temperature. DFT can also misrank two forms, as r²SCAN puts rutile above anatase, and hcp Co above bcc.", "In a compound of low-spin Fe, Co or Ni without moments, the gap in r²SCAN+U can be too wide as well as too narrow."], "structure": {"cell": {"a": 2.769, "b": 3.738, "c": 8.918}, "sites": [["Li", "4i", 0, 0, 0.2995], ["Ni", "2a", 0, 0, 0], ["O", "4j", 0.5, 0, 0.1423]], "relaxed_in": "r²SCAN+U (U = 2.4 eV on Ni)", "starting_structure": "a measured one from the Crystallography Open Database"}, "values": {"static_permittivity": 7.92, "electronic_permittivity": 4.08, "ionic_permittivity": 3.84, "refractive_index": 2.02, "principal_refractive_indices": [1.893, 1.955, 2.197], "birefringence": 0.304, "reflectance_below_the_gap": 0.114, "electronic_polarisability_Å3_per_formula_unit": 5.58, "static_permittivity_tensor": [[10.3, 0, 0], [0, 5.45, 0], [0, 0, 8.0]], "electronic_permittivity_tensor": [[4.83, 0, 0], [0, 3.58, 0], [0, 0, 3.82]], "born_charges_e": [{"site": "Li", "mean": 1.12, "tensor": [[1.02, 0, 0], [0, 1.07, 0], [0, 0, 1.27]]}, {"site": "Ni", "mean": 1.2, "tensor": [[2.7, 0, 0], [0, -0.35, 0], [0, 0, 1.26]]}, {"site": "O", "mean": -1.72, "tensor": [[-2.37, 0, 0], [0, -0.9, 0], [0, 0, -1.9]]}], "infrared_active_frequencies_cm-1": [289, 292, 432, 530, 565, 581], "permittivity_that_each_adds": [0.77, 0.1, 0.9, 0.52, 1.06, 0.5], "other_optical_frequencies_cm-1": [312, 371, 393, 526, 620, 636], "highest_polar_longitudinal_frequency_cm-1": 741}, "ground_state": {"method": "r²SCAN+U", "program": "dft", "energy_above_hull_meV_per_atom": 56, "magnetic_order": "none"}, "notes_on_the_results": {"notes": ["Of the 3.84 that the ions add to the mean permittivity, 1.06 comes from the vibration at 565 cm⁻¹ (kinetic energy 69% O and 28% Ni), 0.90 from that at 432 cm⁻¹ (86% Li and 11% Ni) and 0.77 from that at 289 cm⁻¹ (84% Li and 15% Ni). The polar vibrations' mean frequency, weighted by what each adds and taken over inverse squares, is 419 cm⁻¹.", "The lowest optical vibration's kinetic energy is 84% Li and 15% Ni, and the highest one's 100% O.", "The structure's symmetry forbids piezoelectricity.", "The remaining notes are on the crystal's structure and ground state.", "The crystal lies 56 meV per atom above another structure of this formula, one from the Materials Project in space group P-3m1."]}, "run_times": {"this_property": ["r²SCAN+U DFPT Γ-point phonons, permittivity and Born charges with their ground state (5 atoms, 320 k-points, further k-points of its own for the field's response): 12 s on 16 vCPUs (Intel Xeon)."]}}